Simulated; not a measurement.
{"material": "amorphous La₀.₈Sc₀.₂O₁.₀₉N₀.₂₇ on GaN", "family": "amorphous insulators on GaN and silicon carbide", "design": {"channel": "GaN", "host": "La", "guest": "Sc", "share": 0.2, "nitrogen": 0.2}, "what": "one periodic stack of amorphous La₀.₈Sc₀.₂O₁.₀₉N₀.₂₇ and GaN(0001), with two interfaces", "formula": "Ga120La33Sc8H18N133O51", "method": "Quenched from the melt with the learned potential PET-MAD, and partly relaxed in r²SCAN with the channel's inner planes held. The barriers use this stack's line-up, HSE06 edges for the channel, and dielectric-dependent PBE0 edges for the vibrating glass. The channel is two mirrored halves, whose backs are capped with hydrogen and face each other across a gap.", "check_against_measurements": {"summary": "Barriers for holes were compared with 18 photoemission values from three groups, mostly of simple oxides on GaN. A change of insulator within one group's values was 0.63 eV off, against 1.03 eV for predicting no change, but among the metal oxides alone it was hardly better than predicting no change. Barriers for electrons failed the same check (1.6 eV off, no better than no change), and oxynitrides, the interface's own dipole and the other properties are unchecked.", "properties": {"barrier for holes": {"bar": "missed, with an error in a change of 0.63 eV, where 0.5 was allowed and predicting no change gives 1.03", "least_change_taken_as_resolved": "0.65 eV"}}, "failed": {"barrier for electrons": "an error in a change of 1.63 eV, against a bar of 0.50 and 1.60 for predicting no change"}}, "known_limit": "Against 12 measured cases on GaN and SiC, ten of this method's conduction edges were within about 0.8 eV, as often high as low. MgO's was about 3 eV too low, and that of an oxide of Al and Ti 1.5 eV too high. So a change in the barrier for electrons between insulators was no better than predicting none.", "caveats": ["By our own rule, a cell is partly crystallised if its cations' strongest Bragg peak is over half a perfect crystal's. Glassy ones have 0.15 to 0.4 of it, and some lie between.", "The hybrid's gaps of these glasses can miss those of real films by about 2 eV either way. Silica's is 9.9 eV against a measured 8.9 (Afanas'ev and Stesmans, 2000), and MgO's barriers on GaN are 2.3 eV for holes and 0.1 for electrons, against a measured 1.2 and 2.8 (Supardan and colleagues, 2019)."], "against_photoemission": "This very pair wasn't compared. In the check's La₂O₃ on GaN, the barrier for holes is 0.97 eV below one group's measured value. Nitrogen moves the valence edge, and this design may miss by another amount.", "quench_ps": 13.8, "partly_crystallised": false, "strongest_bragg_peak_of_the_cations": 0.308, "barriers_ev": {"electrons": 1.461, "holes": -0.975}, "r2scan_gap_at_one_k_point_ev": 1.043, "largest_force_left_ev_angstrom": 0.122, "structure_from_learned_potential": {"lattice_angstrom": [[9.567, 5.524, 0.0], [-9.567, 5.524, 0.0], [0.0, 0.0, 47.544]], "sites_fractional": [["Ga", 0.9748, 0.4735, 0.5876], ["Ga", 0.1643, 0.8306, 0.592], ["Ga", 0.9976, 0.0007, 0.5941], ["Ga", 0.1585, 0.3277, 0.5906], ["Ga", 0.3239, 0.656, 0.5817], ["Ga", 0.3379, 0.1684, 0.5934], ["Ga", 0.4999, 0.5032, 0.593], ["Ga", 0.667, 0.8368, 0.5833], ["Ga", 0.5, 0.0022, 0.5897], ["Ga", 0.6836, 0.3372, 0.5896], ["Ga", 0.8342, 0.6672, 0.5899], ["Ga", 0.8265, 0.1866, 0.5911], ["N", 0.1546, 0.6555, 0.5783], ["N", 0.3302, 0.9971, 0.5778], ["N", 0.1677, 0.1641, 0.5788], ["N", 0.3309, 0.4929, 0.5764], ["N", 0.4932, 0.8275, 0.5769], ["N", 0.5073, 0.338, 0.5799], ["N", 0.6655, 0.6686, 0.577], ["N", 0.8315, 0.0098, 0.5798], ["N", 0.6575, 0.1619, 0.5737], ["N", 0.8324, 0.507, 0.5732], ["N", 0.0002, 0.8369, 0.5779], ["N", 0.9996, 0.3268, 0.5736], ["Ga", 0.1621, 0.6657, 0.535], ["Ga", 0.3327, 0.0005, 0.5363], ["Ga", 0.1672, 0.1658, 0.5369], ["Ga", 0.333, 0.496, 0.5347], ["Ga", 0.4997, 0.8349, 0.5338], ["Ga", 0.5013, 0.3332, 0.537], ["Ga", 0.6666, 0.6644, 0.5351], ["Ga", 0.8367, 0.0047, 0.5359], ["Ga", 0.6663, 0.1668, 0.5342], ["Ga", 0.8325, 0.5006, 0.5337], ["Ga", 0.0001, 0.8343, 0.5364], ["Ga", 0.0005, 0.3325, 0.534], ["N", 0.0, 0.5, 0.5221], ["N", 0.1667, 0.8333, 0.5221], ["N", 0.0, 0.0, 0.5221], ["N", 0.1667, 0.3333, 0.5221], ["N", 0.3333, 0.6667, 0.5221], ["N", 0.3333, 0.1667, 0.5221], ["N", 0.5, 0.5, 0.5221], ["N", 0.6667, 0.8333, 0.5221], ["N", 0.5, 0.0, 0.5221], ["N", 0.6667, 0.3333, 0.5221], ["N", 0.8333, 0.6667, 0.5221], ["N", 0.8333, 0.1667, 0.5221], ["Ga", 0.0, 0.5, 0.4809], ["Ga", 0.1667, 0.8333, 0.4809], ["Ga", 0.0, 0.0, 0.4809], ["Ga", 0.1667, 0.3333, 0.4809], ["Ga", 0.3333, 0.6667, 0.4809], ["Ga", 0.3333, 0.1667, 0.4809], ["Ga", 0.5, 0.5, 0.4809], ["Ga", 0.6667, 0.8333, 0.4809], ["Ga", 0.5, 0.0, 0.4809], ["Ga", 0.6667, 0.3333, 0.4809], ["Ga", 0.8333, 0.6667, 0.4809], ["Ga", 0.8333, 0.1667, 0.4809], ["N", 0.1667, 0.6667, 0.4674], ["N", 0.3333, 1.0, 0.4674], ["N", 0.1667, 0.1667, 0.4674], ["N", 0.3333, 0.5, 0.4674], ["N", 0.5, 0.8333, 0.4674], ["N", 0.5, 0.3333, 0.4674], ["N", 0.6667, 0.6667, 0.4674], ["N", 0.8333, 1.0, 0.4674], ["N", 0.6667, 0.1667, 0.4674], ["N", 0.8333, 0.5, 0.4674], ["N", 0.0, 0.8333, 0.4674], ["N", 1.0, 0.3333, 0.4674], ["Ga", 0.1667, 0.6667, 0.4263], ["Ga", 0.3333, 1.0, 0.4263], ["Ga", 0.1667, 0.1667, 0.4263], ["Ga", 0.3333, 0.5, 0.4263], ["Ga", 0.5, 0.8333, 0.4263], ["Ga", 0.5, 0.3333, 0.4263], ["Ga", 0.6667, 0.6667, 0.4263], ["Ga", 0.8333, 1.0, 0.4263], ["Ga", 0.6667, 0.1667, 0.4263], ["Ga", 0.8333, 0.5, 0.4263], ["Ga", 0.0, 0.8333, 0.4263], ["Ga", 1.0, 0.3333, 0.4263], ["N", 0.0, 0.5, 0.4128], ["N", 0.1667, 0.8333, 0.4128], ["N", 0.0, 0.0, 0.4128], ["N", 0.1667, 0.3333, 0.4128], ["N", 0.3333, 0.6667, 0.4128], ["N", 0.3333, 0.1667, 0.4128], ["N", 0.5, 0.5, 0.4128], ["N", 0.6667, 0.8333, 0.4128], ["N", 0.5, 0.0, 0.4128], ["N", 0.6667, 0.3333, 0.4128], ["N", 0.8333, 0.6667, 0.4128], ["N", 0.8333, 0.1667, 0.4128], ["Ga", 0.0, 0.5, 0.3716], ["Ga", 0.1667, 0.8333, 0.3716], ["Ga", 0.0, 0.0, 0.3716], ["Ga", 0.1667, 0.3333, 0.3716], ["Ga", 0.3333, 0.6667, 0.3716], ["Ga", 0.3333, 0.1667, 0.3716], ["Ga", 0.5, 0.5, 0.3716], ["Ga", 0.6667, 0.8333, 0.3716], ["Ga", 0.5, 0.0, 0.3716], ["Ga", 0.6667, 0.3333, 0.3716], ["Ga", 0.8333, 0.6667, 0.3716], ["Ga", 0.8333, 0.1667, 0.3716], ["N", 0.1667, 0.6667, 0.3582], ["N", 0.3333, 1.0, 0.3582], ["N", 0.1667, 0.1667, 0.3582], ["N", 0.3333, 0.5, 0.3582], ["N", 0.5, 0.8333, 0.3582], ["N", 0.5, 0.3333, 0.3582], ["N", 0.6667, 0.6667, 0.3582], ["N", 0.8333, 1.0, 0.3582], ["N", 0.6667, 0.1667, 0.3582], ["N", 0.8333, 0.5, 0.3582], ["N", 0.0, 0.8333, 0.3582], ["N", 1.0, 0.3333, 0.3582], ["H", 0.3333, 1.0, 0.3367], ["H", 0.1667, 0.1667, 0.3367], ["H", 0.3333, 0.5, 0.3367], ["H", 0.5, 0.8333, 0.3367], ["H", 0.6667, 0.6667, 0.3367], ["H", 0.6667, 0.1667, 0.3367], ["H", 0.8333, 0.5, 0.3367], ["H", 0.0, 0.8333, 0.3367], ["H", 1.0, 0.3333, 0.3367], ["Ga", 0.0084, 0.5129, 0.9965], ["Ga", 0.1686, 0.8413, 0.9987], ["Ga", 0.0111, 0.0231, 0.9989], ["Ga", 0.1635, 0.3106, 0.0026], ["Ga", 0.3308, 0.6527, 1.0], ["Ga", 0.3456, 0.1653, 0.0003], ["Ga", 0.5003, 0.4944, 0.0001], ["Ga", 0.6682, 0.8369, 0.9984], ["Ga", 0.4943, 0.9876, 0.9979], ["Ga", 0.6662, 0.3274, 0.0159], ["Ga", 0.8326, 0.677, 0.999], ["Ga", 0.8381, 0.1749, 0.9957], ["N", 0.1702, 0.6728, 0.0124], ["N", 0.3374, 0.9965, 0.0137], ["N", 0.1813, 0.1607, 0.0172], ["N", 0.3301, 0.4867, 0.0138], ["N", 0.4978, 0.825, 0.0127], ["N", 0.5017, 0.3327, 0.0161], ["N", 0.6644, 0.6687, 0.0134], ["N", 0.8348, 0.0069, 0.0115], ["N", 0.6653, 0.1582, 0.0127], ["N", 0.836, 0.503, 0.0137], ["N", 0.0008, 0.8428, 0.0117], ["N", 0.0043, 0.34, 0.0117], ["Ga", 0.1677, 0.6681, 0.0539], ["Ga", 0.3336, 0.9993, 0.0544], ["Ga", 0.1679, 0.1654, 0.0565], ["Ga", 0.3328, 0.4986, 0.0548], ["Ga", 0.4998, 0.8315, 0.054], ["Ga", 0.4945, 0.3333, 0.0569], ["Ga", 0.6664, 0.6674, 0.0543], ["Ga", 0.8337, 0.0004, 0.0535], ["Ga", 0.6666, 0.1584, 0.0556], ["Ga", 0.8401, 0.5068, 0.0557], ["Ga", 0.0012, 0.836, 0.0537], ["Ga", 0.0001, 0.3347, 0.0536], ["N", 0.0, 0.5, 0.0681], ["N", 0.1667, 0.8333, 0.0681], ["N", 0.0, 0.0, 0.0681], ["N", 0.1667, 0.3333, 0.0681], ["N", 0.3333, 0.6667, 0.0681], ["N", 0.3333, 0.1667, 0.0681], ["N", 0.5, 0.5, 0.0681], ["N", 0.6667, 0.8333, 0.0681], ["N", 0.5, 0.0, 0.0681], ["N", 0.6667, 0.3333, 0.0681], ["N", 0.8333, 0.6667, 0.0681], ["N", 0.8333, 0.1667, 0.0681], ["Ga", 0.0, 0.5, 0.1093], ["Ga", 0.1667, 0.8333, 0.1093], ["Ga", 0.0, 0.0, 0.1093], ["Ga", 0.1667, 0.3333, 0.1093], ["Ga", 0.3333, 0.6667, 0.1093], ["Ga", 0.3333, 0.1667, 0.1093], ["Ga", 0.5, 0.5, 0.1093], ["Ga", 0.6667, 0.8333, 0.1093], ["Ga", 0.5, 0.0, 0.1093], ["Ga", 0.6667, 0.3333, 0.1093], ["Ga", 0.8333, 0.6667, 0.1093], ["Ga", 0.8333, 0.1667, 0.1093], ["N", 0.1667, 0.6667, 0.1227], ["N", 0.3333, 1.0, 0.1227], ["N", 0.1667, 0.1667, 0.1227], ["N", 0.3333, 0.5, 0.1227], ["N", 0.5, 0.8333, 0.1227], ["N", 0.5, 0.3333, 0.1227], ["N", 0.6667, 0.6667, 0.1227], ["N", 0.8333, 1.0, 0.1227], ["N", 0.6667, 0.1667, 0.1227], ["N", 0.8333, 0.5, 0.1227], ["N", 0.0, 0.8333, 0.1227], ["N", 1.0, 0.3333, 0.1227], ["Ga", 0.1667, 0.6667, 0.1639], ["Ga", 0.3333, 1.0, 0.1639], ["Ga", 0.1667, 0.1667, 0.1639], ["Ga", 0.3333, 0.5, 0.1639], ["Ga", 0.5, 0.8333, 0.1639], ["Ga", 0.5, 0.3333, 0.1639], ["Ga", 0.6667, 0.6667, 0.1639], ["Ga", 0.8333, 1.0, 0.1639], ["Ga", 0.6667, 0.1667, 0.1639], ["Ga", 0.8333, 0.5, 0.1639], ["Ga", 0.0, 0.8333, 0.1639], ["Ga", 1.0, 0.3333, 0.1639], ["N", 0.0, 0.5, 0.1773], ["N", 0.1667, 0.8333, 0.1773], ["N", 0.0, 0.0, 0.1773], ["N", 0.1667, 0.3333, 0.1773], ["N", 0.3333, 0.6667, 0.1773], ["N", 0.3333, 0.1667, 0.1773], ["N", 0.5, 0.5, 0.1773], ["N", 0.6667, 0.8333, 0.1773], ["N", 0.5, 0.0, 0.1773], ["N", 0.6667, 0.3333, 0.1773], ["N", 0.8333, 0.6667, 0.1773], ["N", 0.8333, 0.1667, 0.1773], ["Ga", 0.0, 0.5, 0.2185], ["Ga", 0.1667, 0.8333, 0.2185], ["Ga", 0.0, 0.0, 0.2185], ["Ga", 0.1667, 0.3333, 0.2185], ["Ga", 0.3333, 0.6667, 0.2185], ["Ga", 0.3333, 0.1667, 0.2185], ["Ga", 0.5, 0.5, 0.2185], ["Ga", 0.6667, 0.8333, 0.2185], ["Ga", 0.5, 0.0, 0.2185], ["Ga", 0.6667, 0.3333, 0.2185], ["Ga", 0.8333, 0.6667, 0.2185], ["Ga", 0.8333, 0.1667, 0.2185], ["N", 0.1667, 0.6667, 0.232], ["N", 0.3333, 1.0, 0.232], ["N", 0.1667, 0.1667, 0.232], ["N", 0.3333, 0.5, 0.232], ["N", 0.5, 0.8333, 0.232], ["N", 0.5, 0.3333, 0.232], ["N", 0.6667, 0.6667, 0.232], ["N", 0.8333, 1.0, 0.232], ["N", 0.6667, 0.1667, 0.232], ["N", 0.8333, 0.5, 0.232], ["N", 0.0, 0.8333, 0.232], ["N", 1.0, 0.3333, 0.232], ["H", 0.3333, 1.0, 0.2534], ["H", 0.1667, 0.1667, 0.2534], ["H", 0.3333, 0.5, 0.2534], ["H", 0.5, 0.8333, 0.2534], ["H", 0.6667, 0.6667, 0.2534], ["H", 0.6667, 0.1667, 0.2534], ["H", 0.8333, 0.5, 0.2534], ["H", 0.0, 0.8333, 0.2534], ["H", 1.0, 0.3333, 0.2534], ["N", 0.4087, 0.4671, 0.8584], ["La", 0.4998, 0.4577, 0.7359], ["N", 0.4756, 0.1954, 0.8423], ["N", 0.0515, 0.2697, 0.8984], ["O", 0.1954, 0.5847, 0.6661], ["N", 0.1353, 0.3463, 0.8292], ["O", 0.8815, 0.8842, 0.8146], ["La", 0.1124, 0.9169, 0.8014], ["N", 0.8259, 0.3351, 0.6171], ["N", 0.8126, 0.6537, 0.9595], ["O", 0.3869, 0.2217, 0.7337], ["O", 0.8239, 0.259, 0.849], ["O", 0.4139, 0.9883, 0.6801], ["O", 0.8253, 0.6334, 0.6274], ["La", 0.5751, 0.2001, 0.6565], ["Sc", 0.2253, 0.7444, 0.8685], ["Sc", 0.6375, 0.6513, 0.9442], ["La", 0.2959, 0.7585, 0.9346], ["La", 0.6401, 0.2162, 0.7879], ["O", 0.3886, 0.7928, 0.7391], ["O", 0.302, 0.5971, 0.9625], ["N", 0.3632, 0.9427, 0.8894], ["La", 0.8167, 0.0152, 0.9254], ["O", 0.6919, 0.3604, 0.9132], ["O", 0.6217, 0.1067, 0.743], ["La", 0.3424, 0.3145, 0.8201], ["O", 0.1244, 0.5727, 0.7803], ["Sc", 0.8231, 0.2162, 0.7296], ["O", 0.3835, 0.1674, 0.9626], ["O", 0.517, 0.473, 0.9625], ["Sc", 0.9944, 0.746, 0.9372], ["O", 0.0933, 0.1161, 0.7789], ["O", 0.7868, 0.9277, 0.8751], ["O", 0.0847, 0.5226, 0.8679], ["La", 0.2176, 0.5877, 0.7171], ["La", 0.997, 0.5809, 0.648], ["O", 0.4022, 0.7912, 0.8413], ["O", 0.7965, 0.4611, 0.7996], ["La", 0.1415, 0.1559, 0.7269], ["N", 0.8729, 0.0619, 0.7222], ["La", 0.1924, 0.1074, 0.9345], ["O", 0.6825, 0.8942, 0.668], ["O", 0.6936, 0.1065, 0.9007], ["O", 0.4398, 0.6548, 0.6893], ["La", 0.9916, 0.4809, 0.8248], ["La", 0.4252, 0.8108, 0.6565], ["O", 0.977, 0.9126, 0.9195], ["La", 0.538, 0.7063, 0.8693], ["La", 0.7298, 0.6371, 0.7991], ["O", 0.4943, 0.4596, 0.7863], ["La", 0.9671, 0.1257, 0.8503], ["O", 0.1289, 0.1793, 0.6779], ["O", 0.3551, 0.1678, 0.6323], ["N", 0.2531, 0.4091, 0.7319], ["O", 0.8276, 0.2088, 0.9571], ["La", 0.8809, 0.3485, 0.8929], ["N", 0.0766, 0.1759, 0.9682], ["O", 0.3253, 0.6398, 0.8946], ["La", 0.9195, 0.7695, 0.7244], ["O", 0.6051, 0.4065, 0.6818], ["Sc", 0.2132, 0.4389, 0.872], ["O", 0.9592, 0.4461, 0.7254], ["O", 0.6432, 0.6358, 0.9034], ["La", 0.4068, 0.802, 0.7898], ["Sc", 0.9204, 0.5092, 0.7634], ["O", 0.0951, 0.7573, 0.8384], ["N", 0.8757, 0.2733, 0.7741], ["O", 0.0546, 0.7164, 0.8996], ["Sc", 0.784, 0.441, 0.7033], ["O", 0.5429, 0.0097, 0.6269], ["La", 0.5764, 0.4161, 0.877], ["O", 0.3755, 0.2108, 0.9011], ["O", 0.6261, 0.0134, 0.8061], ["O", 0.4853, 0.5385, 0.6304], ["O", 0.1284, 0.3395, 0.6277], ["O", 0.1682, 0.8654, 0.9592], ["La", 0.0937, 0.3795, 0.9461], ["O", 0.132, 0.047, 0.8495], ["La", 0.1196, 0.3553, 0.7772], ["La", 0.5801, 0.0436, 0.8548], ["O", 0.1712, 0.8108, 0.6306], ["O", 0.3346, 0.9579, 0.7814], ["O", 0.7445, 0.4871, 0.7418], ["O", 0.145, 0.9491, 0.71], ["O", 0.475, 0.9508, 0.9596], ["La", 0.7479, 0.4206, 0.9582], ["O", 0.7329, 0.6162, 0.8479], ["O", 0.9579, 0.7246, 0.7709], ["O", 0.6434, 0.7962, 0.7688], ["N", 0.9027, 0.6335, 0.6853], ["La", 0.8192, 0.0069, 0.7816], ["O", 0.6749, 0.8392, 0.9589], ["N", 0.9966, 0.5294, 0.9554], ["O", 0.7701, 0.2521, 0.6873], ["La", 0.3791, 0.0095, 0.7303], ["La", 0.8888, 0.1001, 0.6655], ["La", 0.6158, 0.8471, 0.7191], ["O", 0.6935, 0.6918, 0.7128], ["La", 0.1709, 0.995, 0.6592], ["O", 0.982, 0.9897, 0.6327], ["La", 0.924, 0.7974, 0.8702], ["La", 0.6864, 0.643, 0.6635], ["Sc", 0.311, 0.0789, 0.8689], ["La", 0.2864, 0.4175, 0.6612], ["La", 0.5118, 0.1171, 0.926]]}, "structure_after_r2scan": {"lattice_angstrom": [[9.567, 5.524, 0.0], [-9.567, 5.524, 0.0], [0.0, 0.0, 47.544]], "sites_fractional": [["Ga", 0.9745, 0.4729, 0.5883], ["Ga", 0.1629, 0.8313, 0.5922], ["Ga", 0.9962, 1.0, 0.5945], ["Ga", 0.1571, 0.3278, 0.5906], ["Ga", 0.3233, 0.655, 0.5827], ["Ga", 0.3361, 0.1684, 0.5936], ["Ga", 0.4995, 0.5043, 0.5929], ["Ga", 0.6655, 0.8364, 0.5846], ["Ga", 0.4985, 0.0017, 0.5899], ["Ga", 0.6839, 0.3381, 0.5899], ["Ga", 0.8324, 0.6666, 0.5902], ["Ga", 0.8254, 0.1867, 0.5916], ["N", 0.1547, 0.6561, 0.5783], ["N", 0.3293, 0.9976, 0.5778], ["N", 0.1664, 0.1638, 0.5786], ["N", 0.33, 0.4924, 0.576], ["N", 0.4922, 0.8273, 0.5767], ["N", 0.5067, 0.3381, 0.5798], ["N", 0.6649, 0.6694, 0.5767], ["N", 0.8305, 0.0093, 0.5796], ["N", 0.6564, 0.1617, 0.5739], ["N", 0.8327, 0.5074, 0.5733], ["N", 0.9987, 0.8365, 0.5778], ["N", 0.998, 0.3264, 0.5735], ["Ga", 0.1621, 0.6655, 0.5356], ["Ga", 0.3327, 0.0006, 0.5366], ["Ga", 0.1669, 0.1657, 0.5372], ["Ga", 0.3328, 0.4962, 0.535], ["Ga", 0.4996, 0.8346, 0.5344], ["Ga", 0.5014, 0.3334, 0.5374], ["Ga", 0.6667, 0.665, 0.5354], ["Ga", 0.8363, 0.0046, 0.5365], ["Ga", 0.6663, 0.1667, 0.5346], ["Ga", 0.8327, 0.5007, 0.5341], ["Ga", 0.9998, 0.8342, 0.5368], ["Ga", 0.0002, 0.3324, 0.5342], ["N", 0.0, 0.5, 0.5221], ["N", 0.1667, 0.8333, 0.5221], ["N", 0.0, 0.0, 0.5221], ["N", 0.1667, 0.3333, 0.5221], ["N", 0.3333, 0.6667, 0.5221], ["N", 0.3333, 0.1667, 0.5221], ["N", 0.5, 0.5, 0.5221], ["N", 0.6667, 0.8333, 0.5221], ["N", 0.5, 0.0, 0.5221], ["N", 0.6667, 0.3333, 0.5221], ["N", 0.8333, 0.6667, 0.5221], ["N", 0.8333, 0.1667, 0.5221], ["Ga", 0.0, 0.5, 0.4809], ["Ga", 0.1667, 0.8333, 0.4809], ["Ga", 0.0, 0.0, 0.4809], ["Ga", 0.1667, 0.3333, 0.4809], ["Ga", 0.3333, 0.6667, 0.4809], ["Ga", 0.3333, 0.1667, 0.4809], ["Ga", 0.5, 0.5, 0.4809], ["Ga", 0.6667, 0.8333, 0.4809], ["Ga", 0.5, 0.0, 0.4809], ["Ga", 0.6667, 0.3333, 0.4809], ["Ga", 0.8333, 0.6667, 0.4809], ["Ga", 0.8333, 0.1667, 0.4809], ["N", 0.1667, 0.6667, 0.4674], ["N", 0.3333, 1.0, 0.4674], ["N", 0.1667, 0.1667, 0.4674], ["N", 0.3333, 0.5, 0.4674], ["N", 0.5, 0.8333, 0.4674], ["N", 0.5, 0.3333, 0.4674], ["N", 0.6667, 0.6667, 0.4674], ["N", 0.8333, 1.0, 0.4674], ["N", 0.6667, 0.1667, 0.4674], ["N", 0.8333, 0.5, 0.4674], ["N", 0.0, 0.8333, 0.4674], ["N", 1.0, 0.3333, 0.4674], ["Ga", 0.1667, 0.6667, 0.4263], ["Ga", 0.3333, 1.0, 0.4263], ["Ga", 0.1667, 0.1667, 0.4263], ["Ga", 0.3333, 0.5, 0.4263], ["Ga", 0.5, 0.8333, 0.4263], ["Ga", 0.5, 0.3333, 0.4263], ["Ga", 0.6667, 0.6667, 0.4263], ["Ga", 0.8333, 1.0, 0.4263], ["Ga", 0.6667, 0.1667, 0.4263], ["Ga", 0.8333, 0.5, 0.4263], ["Ga", 0.0, 0.8333, 0.4263], ["Ga", 1.0, 0.3333, 0.4263], ["N", 0.0, 0.5, 0.4128], ["N", 0.1667, 0.8333, 0.4128], ["N", 0.0, 0.0, 0.4128], ["N", 0.1667, 0.3333, 0.4128], ["N", 0.3333, 0.6667, 0.4128], ["N", 0.3333, 0.1667, 0.4128], ["N", 0.5, 0.5, 0.4128], ["N", 0.6667, 0.8333, 0.4128], ["N", 0.5, 0.0, 0.4128], ["N", 0.6667, 0.3333, 0.4128], ["N", 0.8333, 0.6667, 0.4128], ["N", 0.8333, 0.1667, 0.4128], ["Ga", 0.0, 0.5, 0.3716], ["Ga", 0.1667, 0.8333, 0.3716], ["Ga", 0.0, 0.0, 0.3716], ["Ga", 0.1667, 0.3333, 0.3716], ["Ga", 0.3333, 0.6667, 0.3716], ["Ga", 0.3333, 0.1667, 0.3716], ["Ga", 0.5, 0.5, 0.3716], ["Ga", 0.6667, 0.8333, 0.3716], ["Ga", 0.5, 0.0, 0.3716], ["Ga", 0.6667, 0.3333, 0.3716], ["Ga", 0.8333, 0.6667, 0.3716], ["Ga", 0.8333, 0.1667, 0.3716], ["N", 0.1667, 0.6667, 0.3582], ["N", 0.3333, 1.0, 0.3582], ["N", 0.1667, 0.1667, 0.3582], ["N", 0.3333, 0.5, 0.3582], ["N", 0.5, 0.8333, 0.3582], ["N", 0.5, 0.3333, 0.3582], ["N", 0.6667, 0.6667, 0.3582], ["N", 0.8333, 1.0, 0.3582], ["N", 0.6667, 0.1667, 0.3582], ["N", 0.8333, 0.5, 0.3582], ["N", 0.0, 0.8333, 0.3582], ["N", 1.0, 0.3333, 0.3582], ["H", 0.3333, 1.0, 0.3367], ["H", 0.1667, 0.1667, 0.3367], ["H", 0.3333, 0.5, 0.3367], ["H", 0.5, 0.8333, 0.3367], ["H", 0.6667, 0.6667, 0.3367], ["H", 0.6667, 0.1667, 0.3367], ["H", 0.8333, 0.5, 0.3367], ["H", 0.0, 0.8333, 0.3367], ["H", 1.0, 0.3333, 0.3367], ["Ga", 0.0132, 0.5149, 0.9968], ["Ga", 0.1696, 0.8434, 0.9992], ["Ga", 0.0124, 0.0249, 0.9985], ["Ga", 0.1641, 0.3123, 0.002], ["Ga", 0.3339, 0.6568, 0.9997], ["Ga", 0.3464, 0.1668, 0.0001], ["Ga", 0.5, 0.4977, 0.9994], ["Ga", 0.6704, 0.8379, 0.9979], ["Ga", 0.4954, 0.9897, 0.9977], ["Ga", 0.6662, 0.3299, 0.0148], ["Ga", 0.8327, 0.675, 0.9988], ["Ga", 0.8404, 0.177, 0.9959], ["N", 0.1733, 0.676, 0.0127], ["N", 0.339, 0.9988, 0.014], ["N", 0.1823, 0.1623, 0.017], ["N", 0.3301, 0.489, 0.0137], ["N", 0.5008, 0.8279, 0.0127], ["N", 0.5022, 0.3359, 0.0157], ["N", 0.6657, 0.6696, 0.0134], ["N", 0.8363, 0.0085, 0.0117], ["N", 0.666, 0.1608, 0.0128], ["N", 0.8377, 0.5033, 0.0137], ["N", 0.0006, 0.8434, 0.0118], ["N", 0.0057, 0.3409, 0.0122], ["Ga", 0.168, 0.6685, 0.0538], ["Ga", 0.3338, 0.9995, 0.0543], ["Ga", 0.168, 0.1656, 0.0562], ["Ga", 0.3326, 0.4985, 0.0544], ["Ga", 0.5001, 0.8318, 0.0537], ["Ga", 0.4948, 0.3336, 0.0563], ["Ga", 0.6664, 0.6676, 0.0539], ["Ga", 0.8338, 0.0006, 0.0532], ["Ga", 0.6665, 0.1591, 0.0551], ["Ga", 0.8399, 0.5064, 0.0553], ["Ga", 0.0008, 0.8362, 0.0534], ["Ga", 0.0004, 0.3348, 0.0535], ["N", 0.0, 0.5, 0.0681], ["N", 0.1667, 0.8333, 0.0681], ["N", 0.0, 0.0, 0.0681], ["N", 0.1667, 0.3333, 0.0681], ["N", 0.3333, 0.6667, 0.0681], ["N", 0.3333, 0.1667, 0.0681], ["N", 0.5, 0.5, 0.0681], ["N", 0.6667, 0.8333, 0.0681], ["N", 0.5, 0.0, 0.0681], ["N", 0.6667, 0.3333, 0.0681], ["N", 0.8333, 0.6667, 0.0681], ["N", 0.8333, 0.1667, 0.0681], ["Ga", 0.0, 0.5, 0.1093], ["Ga", 0.1667, 0.8333, 0.1093], ["Ga", 0.0, 0.0, 0.1093], ["Ga", 0.1667, 0.3333, 0.1093], ["Ga", 0.3333, 0.6667, 0.1093], ["Ga", 0.3333, 0.1667, 0.1093], ["Ga", 0.5, 0.5, 0.1093], ["Ga", 0.6667, 0.8333, 0.1093], ["Ga", 0.5, 0.0, 0.1093], ["Ga", 0.6667, 0.3333, 0.1093], ["Ga", 0.8333, 0.6667, 0.1093], ["Ga", 0.8333, 0.1667, 0.1093], ["N", 0.1667, 0.6667, 0.1227], ["N", 0.3333, 1.0, 0.1227], ["N", 0.1667, 0.1667, 0.1227], ["N", 0.3333, 0.5, 0.1227], ["N", 0.5, 0.8333, 0.1227], ["N", 0.5, 0.3333, 0.1227], ["N", 0.6667, 0.6667, 0.1227], ["N", 0.8333, 1.0, 0.1227], ["N", 0.6667, 0.1667, 0.1227], ["N", 0.8333, 0.5, 0.1227], ["N", 0.0, 0.8333, 0.1227], ["N", 1.0, 0.3333, 0.1227], ["Ga", 0.1667, 0.6667, 0.1639], ["Ga", 0.3333, 1.0, 0.1639], ["Ga", 0.1667, 0.1667, 0.1639], ["Ga", 0.3333, 0.5, 0.1639], ["Ga", 0.5, 0.8333, 0.1639], ["Ga", 0.5, 0.3333, 0.1639], ["Ga", 0.6667, 0.6667, 0.1639], ["Ga", 0.8333, 1.0, 0.1639], ["Ga", 0.6667, 0.1667, 0.1639], ["Ga", 0.8333, 0.5, 0.1639], ["Ga", 0.0, 0.8333, 0.1639], ["Ga", 1.0, 0.3333, 0.1639], ["N", 0.0, 0.5, 0.1773], ["N", 0.1667, 0.8333, 0.1773], ["N", 0.0, 0.0, 0.1773], ["N", 0.1667, 0.3333, 0.1773], ["N", 0.3333, 0.6667, 0.1773], ["N", 0.3333, 0.1667, 0.1773], ["N", 0.5, 0.5, 0.1773], ["N", 0.6667, 0.8333, 0.1773], ["N", 0.5, 0.0, 0.1773], ["N", 0.6667, 0.3333, 0.1773], ["N", 0.8333, 0.6667, 0.1773], ["N", 0.8333, 0.1667, 0.1773], ["Ga", 0.0, 0.5, 0.2185], ["Ga", 0.1667, 0.8333, 0.2185], ["Ga", 0.0, 0.0, 0.2185], ["Ga", 0.1667, 0.3333, 0.2185], ["Ga", 0.3333, 0.6667, 0.2185], ["Ga", 0.3333, 0.1667, 0.2185], ["Ga", 0.5, 0.5, 0.2185], ["Ga", 0.6667, 0.8333, 0.2185], ["Ga", 0.5, 0.0, 0.2185], ["Ga", 0.6667, 0.3333, 0.2185], ["Ga", 0.8333, 0.6667, 0.2185], ["Ga", 0.8333, 0.1667, 0.2185], ["N", 0.1667, 0.6667, 0.232], ["N", 0.3333, 1.0, 0.232], ["N", 0.1667, 0.1667, 0.232], ["N", 0.3333, 0.5, 0.232], ["N", 0.5, 0.8333, 0.232], ["N", 0.5, 0.3333, 0.232], ["N", 0.6667, 0.6667, 0.232], ["N", 0.8333, 1.0, 0.232], ["N", 0.6667, 0.1667, 0.232], ["N", 0.8333, 0.5, 0.232], ["N", 0.0, 0.8333, 0.232], ["N", 1.0, 0.3333, 0.232], ["H", 0.3333, 1.0, 0.2534], ["H", 0.1667, 0.1667, 0.2534], ["H", 0.3333, 0.5, 0.2534], ["H", 0.5, 0.8333, 0.2534], ["H", 0.6667, 0.6667, 0.2534], ["H", 0.6667, 0.1667, 0.2534], ["H", 0.8333, 0.5, 0.2534], ["H", 0.0, 0.8333, 0.2534], ["H", 1.0, 0.3333, 0.2534], ["N", 0.431, 0.4912, 0.855], ["La", 0.4927, 0.4544, 0.7352], ["N", 0.4719, 0.1969, 0.8426], ["N", 0.0597, 0.2775, 0.8985], ["O", 0.1981, 0.5917, 0.6659], ["N", 0.1454, 0.3299, 0.831], ["O", 0.8635, 0.8765, 0.8173], ["La", 0.1056, 0.9204, 0.8018], ["N", 0.8246, 0.3352, 0.6171], ["N", 0.8133, 0.6488, 0.9597], ["O", 0.3787, 0.2168, 0.735], ["O", 0.8192, 0.2768, 0.8489], ["O", 0.4059, 0.9869, 0.6794], ["O", 0.8165, 0.6296, 0.6273], ["La", 0.5694, 0.197, 0.6568], ["Sc", 0.2337, 0.7496, 0.8683], ["Sc", 0.6443, 0.6529, 0.9429], ["La", 0.2923, 0.7629, 0.9343], ["La", 0.6231, 0.2133, 0.7856], ["O", 0.3734, 0.7862, 0.7377], ["O", 0.3095, 0.6072, 0.9624], ["N", 0.3698, 0.9499, 0.8902], ["La", 0.8264, 0.0242, 0.9249], ["O", 0.6988, 0.3683, 0.9128], ["O", 0.6123, 0.091, 0.7418], ["La", 0.349, 0.3153, 0.8187], ["O", 0.1028, 0.5674, 0.7825], ["Sc", 0.8134, 0.2103, 0.7287], ["O", 0.3851, 0.1709, 0.9627], ["O", 0.5081, 0.4823, 0.9617], ["Sc", 0.9973, 0.7508, 0.9378], ["O", 0.0695, 0.1027, 0.7792], ["O", 0.7923, 0.9307, 0.8777], ["O", 0.0963, 0.5293, 0.8648], ["La", 0.2098, 0.5751, 0.7176], ["La", 0.9952, 0.5858, 0.6487], ["O", 0.4042, 0.7976, 0.8415], ["O", 0.7732, 0.4472, 0.7967], ["La", 0.1332, 0.157, 0.7284], ["N", 0.8618, 0.0569, 0.7193], ["La", 0.1979, 0.1152, 0.9338], ["O", 0.6718, 0.883, 0.6675], ["O", 0.7021, 0.1151, 0.9005], ["O", 0.4362, 0.629, 0.6894], ["La", 0.9637, 0.5205, 0.8272], ["La", 0.4229, 0.8071, 0.6575], ["O", 0.9828, 0.9153, 0.9205], ["La", 0.5376, 0.7207, 0.8712], ["La", 0.7219, 0.6317, 0.8005], ["O", 0.502, 0.4577, 0.785], ["La", 0.9671, 0.1239, 0.8498], ["O", 0.1281, 0.1826, 0.6784], ["O", 0.3517, 0.1713, 0.6323], ["N", 0.2445, 0.404, 0.7367], ["O", 0.8287, 0.2148, 0.9581], ["La", 0.8908, 0.3584, 0.8913], ["N", 0.0777, 0.1797, 0.9682], ["O", 0.3268, 0.644, 0.8953], ["La", 0.9164, 0.7647, 0.726], ["O", 0.5994, 0.4048, 0.6811], ["Sc", 0.2193, 0.4414, 0.869], ["O", 0.9544, 0.444, 0.7239], ["O", 0.6583, 0.6427, 0.9015], ["La", 0.4075, 0.8089, 0.7898], ["Sc", 0.9084, 0.4922, 0.7627], ["O", 0.1052, 0.774, 0.8399], ["N", 0.8656, 0.271, 0.7722], ["O", 0.0681, 0.7184, 0.9015], ["Sc", 0.7802, 0.4397, 0.7023], ["O", 0.54, 0.005, 0.6268], ["La", 0.5839, 0.4222, 0.8761], ["O", 0.3784, 0.2166, 0.9006], ["O", 0.6217, 0.0193, 0.8062], ["O", 0.483, 0.5466, 0.6294], ["O", 0.1275, 0.3461, 0.6271], ["O", 0.1673, 0.8698, 0.9604], ["La", 0.1078, 0.389, 0.9445], ["O", 0.1255, 0.0407, 0.851], ["La", 0.1091, 0.3591, 0.7816], ["La", 0.5847, 0.0571, 0.8542], ["O", 0.1669, 0.8136, 0.6305], ["O", 0.3278, 0.9624, 0.7811], ["O", 0.7361, 0.4764, 0.7404], ["O", 0.1375, 0.9495, 0.7104], ["O", 0.4763, 0.9552, 0.9598], ["La", 0.7627, 0.4175, 0.9571], ["O", 0.7899, 0.5891, 0.8479], ["O", 0.9436, 0.7201, 0.774], ["O", 0.6222, 0.797, 0.7703], ["N", 0.9002, 0.637, 0.6854], ["La", 0.8076, 0.0045, 0.7827], ["O", 0.6841, 0.8404, 0.9588], ["N", 0.0078, 0.5343, 0.9561], ["O", 0.7622, 0.2481, 0.6866], ["La", 0.3679, 0.0038, 0.7301], ["La", 0.8808, 0.0955, 0.6671], ["La", 0.6085, 0.8445, 0.7202], ["O", 0.6937, 0.6952, 0.7147], ["La", 0.1677, 0.9963, 0.6605], ["O", 0.9791, 0.9882, 0.6328], ["La", 0.9271, 0.8001, 0.8716], ["La", 0.6798, 0.6439, 0.6647], ["Sc", 0.31, 0.0795, 0.8691], ["La", 0.2869, 0.4154, 0.6608], ["La", 0.5179, 0.1219, 0.9252]]}, "definitions": "The barrier for holes is the channel's valence edge less the insulator's, and that for electrons is the insulator's conduction edge less the channel's. By our own rule, the glass's valence edge passes over one filled level for every 20 anions, which in oxides usually puts it 0.2 to 0.7 eV under the highest, and with nitrogen can put it further. Its conduction edge passes over up to as many empty levels that are spread over fewer than ten atoms.", "run_times": ["r²SCAN and HSE06 on the channel's crystal (4 atoms): 11 s on 16 vCPUs (Intel Xeon).", "melt, quench and vibrations of the glass with PET-MAD, 6 runs (95 atoms): 1,102 to 1,860 s each on 4 vCPUs (AMD EPYC, Intel Xeon).", "r²SCAN relaxation of the glass in the DFT code, 6 runs (95 atoms): 189 to 682 s each on 16 vCPUs (AMD EPYC, Intel Xeon).", "levels of the glass in the DFT code, once with HSE06 and twice with dielectric-dependent PBE0, 6 runs (95 atoms): 305 to 1,745 s each on 16 vCPUs (AMD EPYC, Intel Xeon).", "melt and quench of the insulator on the channel with PET-MAD, 10 runs (273 atoms): 618 to 2,883 s each on 16 vCPUs (AMD EPYC, Intel Xeon).", "r²SCAN relaxation of the stack in the DFT code, 10 runs (363 atoms): 560 to 1,389 s each on 16 vCPUs (AMD EPYC, Intel Xeon)."]}